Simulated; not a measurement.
{"formula": "Er2Ru2O7", "space_group": "Fd-3m", "property": "dielectric response", "method": {"name": "PBEsol+U (U = 3.5 eV on Ru) perturbation theory, at 0 K, in its magnetic order and averaged over that order's domains", "program": "our DFT code", "known_error": "In our tests of PBEsol on magnetic insulators, nearly all with a U, the electronic permittivity was typically 17% above the measured one (17 crystals, whose mean errors ran from 5 to 40%), and the static one typically 15% off, mostly too high, and at worst by about 43% (19, many measured at room temperature), but no tested crystal had a moment on a 4d or 5d metal."}, "notes": ["The indices and the reflectance, at normal incidence, hold well below the gap and above the vibrations, and the polarisability is by Clausius and Mossotti's relation.", "Tensors have x along a and y in the plane of a and b, and a Born tensor is that of the atom at its site's listed position, with a row for each direction of the field. An element's sites are numbered in the structure's order.", "The listed frequencies are harmonic, at Γ and transverse, with each degenerate set given once. Stability away from Γ wasn't calculated.", "The remaining notes are on the crystal's structure and ground state.", "Er is calculated as trivalent, with its 4f electrons held in the core, so their moment and levels are left out. Its PAW file is pslibrary's, regenerated with an added f projector that was set by agreement with VASP.", "r²SCAN can choose the wrong magnetic order, or give one to a crystal that really has none."], "caution": "Some of these results are doubtful; see the notes after them.", "values": {"static_permittivity": 20.0, "electronic_permittivity": 7.17, "ionic_permittivity": 12.8, "refractive_index": 2.68, "principal_refractive_indices": [2.677, 2.677, 2.677], "birefringence": 0.0, "reflectance_below_the_gap": 0.208, "electronic_polarisability_Å3_per_formula_unit": 20.4, "static_permittivity_tensor": [[20.0, 0, 0], [0, 20.0, 0], [0, 0, 20.0]], "electronic_permittivity_tensor": [[7.17, 0, 0], [0, 7.17, 0], [0, 0, 7.17]], "born_charges_e": [{"site": "Er", "mean": 3.95, "tensor": [[3.95, 0.02, 0.02], [0.02, 3.95, 0.02], [0.02, 0.02, 3.95]]}, {"site": "Ru", "mean": 4.76, "tensor": [[4.76, -0.71, -0.71], [-0.71, 4.76, -0.71], [-0.71, -0.71, 4.76]]}, {"site": "O1", "mean": -2.66}, {"site": "O2", "mean": -2.46, "tensor": [[-1.79, 0, 0], [0, -2.79, -1.2], [0, -1.2, -2.79]]}], "infrared_active_frequencies_cm-1": [115, 138, 249, 309, 405, 497, 586], "permittivity_that_each_adds": [6.15, 0.12, 0.43, 0.71, 2.76, 0.67, 1.97], "other_optical_frequencies_cm-1": [64, 93, 192, 228, 237, 258, 306, 334, 344, 385, 419, 448, 498, 509, 566, 589, 647, 725], "highest_polar_longitudinal_frequency_cm-1": 699}, "structure": {"origin_choice": 2, "cell": {"a": 10.08}, "sites": [["Er", "16c", 0, 0, 0], ["Ru", "16d", 0.5, 0.5, 0.5], ["O", "8a", 0.125, 0.125, 0.125], ["O", "48f", 0.4118, 0.125, 0.125]], "relaxed_in": "r²SCAN", "starting_structure": "a measured one from the Crystallography Open Database"}, "ground_state": {"method": "r²SCAN", "program": "our DFT code", "energy_above_hull_meV_per_atom": 0, "magnetic_order_without_4f_moments": "antiferromagnetic", "kind_of_order_is_decided_in_this_method": false}, "notes_on_the_results": {"notes": ["In r²SCAN the gap is under 0.3 eV, so the crystal was relaxed again in PBEsol+U, with a U of 3.5 eV on Ru. These results are for that crystal, and the structure that is given is the one from which it began. The new cell is 0.9% smaller, and its gap on the k-mesh is 1.27 eV.", "The least direct gap is only 1.42 eV in PBEsol+U, whose gaps are usually too narrow, so the electronic permittivity and the figures that grow with it may be too large. In our tests r²SCAN's ε∞ was 7% above measurement in GaAs, but 29% in Cu₂O, whose band edge has d states.", "Of the 12.8 that the ions add to the mean permittivity, 6.15 comes from the vibration at 115 cm⁻¹ (kinetic energy 46% Er, 41% Ru and 13% O), 2.76 from that at 405 cm⁻¹ (84% O) and 1.97 from that at 586 cm⁻¹ (90% O and 10% Ru). The polar vibrations' mean frequency, weighted by what each adds and taken over inverse squares, is 159 cm⁻¹.", "The lowest optical vibration's kinetic energy is 99% Er, and the highest one's 100% O.", "With so narrow a gap the electronic permittivity can be far off.", "The structure's symmetry forbids piezoelectricity.", "The remaining notes are on the crystal's structure and ground state.", "The magnetic order is undecided, since the states that were compared may fill their orbitals differently.", "In its magnetic order, a distortion shifts atoms by up to 0.02 Å, which is averaged out in the structure that is given.", "Without a U, the gap in r²SCAN of a compound with moments on an open d shell can be several times too narrow.", "The ground state leaves out spin–orbit coupling, which is strong on Ru, and can change or remove the moments, and with them the order and any gap."]}, "run_times": {"this_property": ["Our DFT code, PBEsol+U single point, 2 runs (44 atoms, 36 k-points, spin-polarised): 74 to 77 s each on 4 vCPUs (AMD EPYC).", "Our DFT code, PBEsol+U single point (44 atoms, 72 k-points, spin-polarised): 42 s on 16 vCPUs (AMD EPYC).", "Our DFT code, PBEsol+U search for the lowest filling of the orbitals (44 atoms, 4 k-points, spin-polarised, light settings): 2.6 min on 4 vCPUs (AMD EPYC).", "Our DFT code, PBEsol+U relaxation (44 atoms, 36 k-points, spin-polarised, 6 steps): 2.3 min on 16 vCPUs (AMD EPYC).", "Our DFT code, PBEsol+U single point with band energies, 2 runs (44 atoms, 72 k-points, spin-polarised): 46 s (bands at 6 k-points) and 1.8 min (bands at 29 k-points) on 16 vCPUs (AMD EPYC).", "Our DFT code, PBEsol+U DFPT Γ-point phonons, permittivity and Born charges with their ground state (44 atoms, 75 k-points, 144-point k-mesh for the field's response in a reduced basis, spin-polarised): 94 min on 32 vCPUs (Intel Xeon).", "Together these used 52 vCPU-hours."]}}